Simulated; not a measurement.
{"formula": "Ag2HgGeTeSe3", "space_group": "Cm", "property": "dielectric response", "method": {"name": "r²SCAN perturbation theory for the field, and r²SCAN+rVV10 finite displacements for the vibrations, at 0 K", "program": "dft", "known_error": "In our tests against measurements, in r²SCAN, electronic permittivities were typically 5% off (81 crystals)."}, "notes": ["HSE06, or a U, can also open a gap in a crystal that is really a metal, and an insulator's response then doesn't apply to it.", "The remaining notes are on the crystal's structure and ground state.", "The ground state's two gaps alone don't show whether spin–orbit coupling has inverted the bands.", "r²SCAN+rVV10 puts Cu's and Ag's filled d levels too high, so such a compound's gap is typically 0.6 to 1.1 eV too narrow, and can close."], "caution": "The crystal's structure or ground state is in some doubt; see the notes after the results.", "structure": {"cell": {"a": 8.58, "b": 8.348, "c": 7.34, "beta": 124.38}, "sites": [["Ag", "4b", 0, 0.2219, 0], ["Hg", "2a", 0.4382, 0, 0.4843], ["Ge", "2a", 0.9499, 0, 0.4815], ["Te", "2a", 0.3164, 0, 0.7618], ["Se", "2a", 0.8292, 0, 0.7017], ["Se", "4b", 0.3602, 0.2722, 0.2441]], "relaxed_in": "r²SCAN+rVV10", "starting_structure": "a calculated one from the Open Quantum Materials Database"}, "values": {"static_permittivity": null, "electronic_permittivity": null, "ionic_permittivity": null, "refractive_index": null, "principal_refractive_indices": null, "birefringence": null, "reflectance_below_the_gap": null, "electronic_polarisability_Å3_per_formula_unit": null, "static_permittivity_tensor": null, "electronic_permittivity_tensor": null, "born_charges_e": null, "infrared_active_frequencies_cm-1": null, "permittivity_that_each_adds": null, "other_optical_frequencies_cm-1": null, "highest_polar_longitudinal_frequency_cm-1": null}, "ground_state": {"method": "r²SCAN+rVV10", "program": "dft", "energy_above_hull_meV_per_atom": 30, "magnetic_order": "none"}, "notes_on_the_results": {"notes": ["No permittivity is given. In r²SCAN+rVV10 the crystal has no gap, so it screens a steady field completely.", "The crystal has no gap in r²SCAN+rVV10, and a separate run found one of 0.39 eV in HSE06. Band gap in HSE06, with spin–orbit coupling: 0.33 eV, against 0.39 eV without it.", "The remaining notes are on the crystal's structure and ground state.", "The crystal's relaxation moved far from the starting structure."]}}